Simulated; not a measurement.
{"formula": "AgTeSe2", "space_group": "Pmn2_1", "property": "optical response and colour of a metal", "method": {"name": "r²SCAN+rVV10", "program": "dft", "known_error": "In our tests on 21 metals, its reflectance near 633 nm missed the measured one by 4 percentage points in the median, but by 19 to 28 in copper, TiN and AuAl₂, and in an earlier test by 38 in VN."}, "notes": ["The spectrum is that of independent particles, without local fields or spin–orbit coupling. The free electrons' damping isn't calculated, but taken as 0.1 eV. The transitions between bands are smeared by 0.1 eV, and their lifetimes, which would smooth peaks and dips, are left out.", "A reflectance is a flat surface's at normal incidence, and the colour is that of its mirror reflection in daylight. They and ε are means over polarisations. The film is free-standing and has that mean ε, and the sunlight is AM1.5G. The sphere is far smaller than the wavelength, and a value for a range is a mean over photon energy. The dip is the lowest clear local minimum from 390 to 750 nm, and its place is only rough.", "r²SCAN+rVV10 puts the filled d bands of Ag too high, so any transitions from them begin too low, in a true metal by some tenths of an eV.", "The lowest plasmon is taken as the first energy at which ε₁ rises through zero with an ε₂ under 2, or under 5 if that zero is sharp. The strongest peak of energy loss can lie far higher. Over 8 eV ε₁ often grazes zero, so the plasmon can be many eV wide, and another zero could have counted. Its energy hasn't been tested against measurement."], "caution": "The crystal's structure or ground state is in some doubt; see the notes after the results.", "structure": {"cell": {"a": 3.716, "b": 7.752, "c": 7.413}, "sites": [["Ag", "2a", 0, 0.1887, 0], ["Te", "2a", 0, 0.7198, 0.0224], ["Se", "2a", 0, 0.4537, 0.2064], ["Se", "2a", 0, 0.9381, 0.2768]], "relaxed_in": "r²SCAN+rVV10", "starting_structure": "a calculated one from the Alexandria database"}, "values": {"unscreened_plasma_energy_of_free_electrons_eV": 2.7, "least_unscreened_plasma_energy_over_polarisations_eV": 0.96, "polarisation_of_plasmon_and_onset": "along a", "lowest_plasmon_eV": 17.28, "interband_onset_eV": null, "reflectance_percent": {"450 nm": 29, "550 nm": 29, "633 nm": 33, "650 nm": 34}, "permittivity_at_633_nm": {"ε1": 8.5, "ε2": 6.5}, "dip_in_reflectance": {"wavelength_nm": 460, "reflectance_percent": 29}, "interband_ε2": {"0.5 eV": 6.0, "0.75 eV": 7.2, "1 eV": 5.8, "1.25 eV": 5.6, "1.5 eV": 5.9, "2 eV": 6.4, "3 eV": 10, "5 eV": 7.0}, "colour_CIELAB": {"L*": 62, "a*": 2, "b*": 0, "C*": 2}, "sunlight_absorbed_by_an_opaque_piece_percent": 60, "daylight_through_a_10_nm_film_percent": 46, "width_of_hyperbolic_range_eV": 1.29, "absorption_of_a_small_sphere_in_water_um2_per_um3": {"400 to 700 nm": 12, "700 to 1350 nm": 12}, "mean_interband_ε2_from_800_to_2500_nm": 6.1}, "ground_state": {"method": "r²SCAN+rVV10", "program": "dft", "energy_above_hull_meV_per_atom": 60, "magnetic_order": "none"}, "notes_on_the_results": {"notes": ["The free electrons' plasma energy is 2.70 eV (4.4 along a, 1.0 along b and 1.4 along c). The plasmon is given for light polarised along a, where the crystal conducts best. That polarisation's ε₁ first rises through zero at 2.00 eV, but with an ε₂ of 2.0 that is too damped to count as a plasmon. With such a loss a zero counts only if its width is under a fifth of its energy, and this one's width is 0.71 eV. The lowest zero that is sharp, or has little loss, is the plasmon at 17.28 eV.", "Up to 8 eV, the mean ε₂ of the transitions between bands has local peaks of 7.2 at 0.7 eV and 11 at 3.2 eV. For light polarised along a, the ε₂ of the transitions between bands is already over 1 at 0.3 eV, the lowest energy that is looked at, so no onset is given. A clear window, in which it stays under 1 just above the plasmon, is looked for only where the plasmon lies under 5 eV.", "At 633 nm, by axis, ε is −0.23 + 2.1i along a, 14 + 8.6i along b and 11 + 8.8i along c. Depending on the polarisation, it reflects 23% along a, 38% along b and 36% along c, a contrast of 15 points.", "Between 0.5 and 5 eV, a small sphere of it in water absorbs with its most prominent peak at 1.61 eV, where its cross-section for each volume is 22 μm² per μm³ and ε is −2.9 + 2.7i for the polarisation that absorbs most. By 5 eV that cross-section has risen further, to 42. The sphere's plasmon needs ε₁ near −3.5 and a small ε₂.", "From 0.33 eV to 1.62 eV the crystal is hyperbolic: ε₁ is negative for one polarisation and positive for another, and in both larger in size than ε₂. The loss matters least at 0.76 eV, where ε is −25 + 11i along a, 12 + 10i along b and 13 + 5.5i along c. Its lower end is set by the positive ε₁, and just beyond it ε is 11 + 11i along b. Its upper end is set by the negative ε₁, and just beyond it ε is −2.7 + 2.7i along a.", "The remaining notes are on the crystal's structure and ground state.", "Another structure of this formula, one from Alexandria in space group P4/mmm, lies 29 meV per atom below the crystal."]}, "run_times": {"this_property": ["r²SCAN+rVV10 single point with independent-particle optics (8 atoms, 300 k-points, 150-point k-mesh for the optics, 127 bands, k·p interpolation between the k-points): 2.5 min on 4 vCPUs (Intel Xeon)."]}}